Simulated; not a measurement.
{"material": "amorphous Ta₀.₇Y₀.₃O₂.₂ on 4H-SiC", "family": "amorphous insulators on GaN and silicon carbide", "design": {"channel": "4H-SiC", "host": "Ta", "guest": "Y", "share": 0.3, "nitrogen": 0}, "what": "one periodic stack of amorphous Ta₀.₇Y₀.₃O₂.₂ and 4H-SiC(0001), with two interfaces", "formula": "Ta21Y9C120H24O78Si120", "method": "Quenched from the melt with the learned potential PET-MAD, and partly relaxed in r²SCAN with the channel's inner planes held. The barriers use this stack's line-up, HSE06 edges for the channel, and dielectric-dependent PBE0 edges for the vibrating glass. The channel is two mirrored halves, whose backs are capped with hydrogen and face each other across a gap.", "check_against_measurements": {"summary": "Barriers for holes were compared with 18 photoemission values from three groups, mostly of simple oxides on GaN. A change of insulator within one group's values was 0.63 eV off, against 1.03 eV for predicting no change, but among the metal oxides alone it was hardly better than predicting no change. Barriers for electrons failed the same check (1.6 eV off, no better than no change), and oxynitrides, the interface's own dipole and the other properties are unchecked.", "properties": {"barrier for holes": {"bar": "missed, with an error in a change of 0.63 eV, where 0.5 was allowed and predicting no change gives 1.03", "least_change_taken_as_resolved": "0.65 eV"}}, "failed": {"barrier for electrons": "an error in a change of 1.63 eV, against a bar of 0.50 and 1.60 for predicting no change"}}, "known_limit": "Against 12 measured cases on GaN and SiC, ten of this method's conduction edges were within about 0.8 eV, as often high as low. MgO's was about 3 eV too low, and that of an oxide of Al and Ti 1.5 eV too high. So a change in the barrier for electrons between insulators was no better than predicting none.", "caveats": ["By our own rule, a cell is partly crystallised if its cations' strongest Bragg peak is over half a perfect crystal's. Glassy ones have 0.15 to 0.4 of it, and some lie between.", "The hybrid's gaps of these glasses can miss those of real films by about 2 eV either way. Silica's is 9.9 eV against a measured 8.9 (Afanas'ev and Stesmans, 2000), and MgO's barriers on GaN are 2.3 eV for holes and 0.1 for electrons, against a measured 1.2 and 2.8 (Supardan and colleagues, 2019)."], "quench_ps": 14.1, "partly_crystallised": false, "strongest_bragg_peak_of_the_cations": 0.265, "barriers_ev": {"electrons": 0.543, "holes": 2.171}, "r2scan_gap_at_one_k_point_ev": 2.64, "largest_force_left_ev_angstrom": 0.116, "structure_from_learned_potential": {"lattice_angstrom": [[9.228, 5.328, 0.0], [-9.228, 5.328, 0.0], [0.0, 0.0, 45.812]], "sites_fractional": [["Si", 0.0006, 0.5067, 0.5997], ["Si", 0.1672, 0.8316, 0.6003], ["Si", 0.0018, 0.0043, 0.5977], ["Si", 0.1679, 0.3366, 0.5973], ["Si", 0.3323, 0.666, 0.5978], ["Si", 0.3304, 0.1692, 0.5989], ["Si", 0.5001, 0.5029, 0.5986], ["Si", 0.6696, 0.835, 0.5992], ["Si", 0.5016, 0.0037, 0.5984], ["Si", 0.6676, 0.3335, 0.5976], ["Si", 0.83, 0.6646, 0.5988], ["Si", 0.8324, 0.1674, 0.598], ["C", 0.167, 0.6679, 0.5843], ["C", 0.3323, 0.0014, 0.586], ["C", 0.1666, 0.169, 0.5837], ["C", 0.3338, 0.5016, 0.5839], ["C", 0.5013, 0.8349, 0.5858], ["C", 0.4999, 0.334, 0.5853], ["C", 0.6675, 0.6691, 0.5846], ["C", 0.8337, 0.0015, 0.5845], ["C", 0.6672, 0.1678, 0.5838], ["C", 0.8333, 0.501, 0.5845], ["C", 0.9999, 0.8335, 0.5863], ["C", 0.9993, 0.337, 0.5858], ["Si", 0.1664, 0.6667, 0.5434], ["Si", 0.3328, 0.0, 0.544], ["Si", 0.1667, 0.167, 0.543], ["Si", 0.3334, 0.5003, 0.5431], ["Si", 0.5003, 0.8336, 0.5437], ["Si", 0.4998, 0.3333, 0.5437], ["Si", 0.667, 0.6673, 0.5435], ["Si", 0.8332, 0.0, 0.5433], ["Si", 0.6667, 0.1668, 0.543], ["Si", 0.8335, 0.5002, 0.5434], ["Si", 1.0, 0.8331, 0.544], ["Si", 0.9997, 0.3343, 0.5438], ["C", 0.1667, 0.5, 0.5296], ["C", 0.3333, 0.8333, 0.5296], ["C", 0.1667, 1.0, 0.5296], ["C", 0.3333, 0.3333, 0.5296], ["C", 0.5, 0.6667, 0.5296], ["C", 0.5, 0.1667, 0.5296], ["C", 0.6667, 0.5, 0.5296], ["C", 0.8333, 0.8333, 0.5296], ["C", 0.6667, 1.0, 0.5296], ["C", 0.8333, 0.3333, 0.5296], ["C", 0.0, 0.6667, 0.5296], ["C", 0.0, 0.1667, 0.5296], ["Si", 0.1667, 0.5, 0.4883], ["Si", 0.3333, 0.8333, 0.4883], ["Si", 0.1667, 1.0, 0.4883], ["Si", 0.3333, 0.3333, 0.4883], ["Si", 0.5, 0.6667, 0.4883], ["Si", 0.5, 0.1667, 0.4883], ["Si", 0.6667, 0.5, 0.4883], ["Si", 0.8333, 0.8333, 0.4883], ["Si", 0.6667, 1.0, 0.4883], ["Si", 0.8333, 0.3333, 0.4883], ["Si", 0.0, 0.6667, 0.4883], ["Si", 0.0, 0.1667, 0.4883], ["C", 0.1667, 0.6667, 0.4745], ["C", 0.3333, 0.0, 0.4745], ["C", 0.1667, 0.1667, 0.4745], ["C", 0.3333, 0.5, 0.4745], ["C", 0.5, 0.8333, 0.4745], ["C", 0.5, 0.3333, 0.4745], ["C", 0.6667, 0.6667, 0.4745], ["C", 0.8333, 0.0, 0.4745], ["C", 0.6667, 0.1667, 0.4745], ["C", 0.8333, 0.5, 0.4745], ["C", 0.0, 0.8333, 0.4745], ["C", 0.0, 0.3333, 0.4745], ["Si", 0.1667, 0.6667, 0.4333], ["Si", 0.3333, 0.0, 0.4333], ["Si", 0.1667, 0.1667, 0.4333], ["Si", 0.3333, 0.5, 0.4333], ["Si", 0.5, 0.8333, 0.4333], ["Si", 0.5, 0.3333, 0.4333], ["Si", 0.6667, 0.6667, 0.4333], ["Si", 0.8333, 0.0, 0.4333], ["Si", 0.6667, 0.1667, 0.4333], ["Si", 0.8333, 0.5, 0.4333], ["Si", 0.0, 0.8333, 0.4333], ["Si", 0.0, 0.3333, 0.4333], ["C", 1.0, 0.5, 0.4197], ["C", 0.1667, 0.8333, 0.4197], ["C", 0.0, 0.0, 0.4197], ["C", 0.1667, 0.3333, 0.4197], ["C", 0.3333, 0.6667, 0.4197], ["C", 0.3333, 0.1667, 0.4197], ["C", 0.5, 0.5, 0.4197], ["C", 0.6667, 0.8333, 0.4197], ["C", 0.5, 1.0, 0.4197], ["C", 0.6667, 0.3333, 0.4197], ["C", 0.8333, 0.6667, 0.4197], ["C", 0.8333, 0.1667, 0.4197], ["Si", 1.0, 0.5, 0.3783], ["Si", 0.1667, 0.8333, 0.3783], ["Si", 0.0, 0.0, 0.3783], ["Si", 0.1667, 0.3333, 0.3783], ["Si", 0.3333, 0.6667, 0.3783], ["Si", 0.3333, 0.1667, 0.3783], ["Si", 0.5, 0.5, 0.3783], ["Si", 0.6667, 0.8333, 0.3783], ["Si", 0.5, 1.0, 0.3783], ["Si", 0.6667, 0.3333, 0.3783], ["Si", 0.8333, 0.6667, 0.3783], ["Si", 0.8333, 0.1667, 0.3783], ["C", 0.1667, 0.6667, 0.3646], ["C", 0.3333, 0.0, 0.3646], ["C", 0.1667, 0.1667, 0.3646], ["C", 0.3333, 0.5, 0.3646], ["C", 0.5, 0.8333, 0.3646], ["C", 0.5, 0.3333, 0.3646], ["C", 0.6667, 0.6667, 0.3646], ["C", 0.8333, 0.0, 0.3646], ["C", 0.6667, 0.1667, 0.3646], ["C", 0.8333, 0.5, 0.3646], ["C", 0.0, 0.8333, 0.3646], ["C", 0.0, 0.3333, 0.3646], ["H", 0.1667, 0.6667, 0.3412], ["H", 0.3333, 0.0, 0.3412], ["H", 0.1667, 0.1667, 0.3412], ["H", 0.3333, 0.5, 0.3412], ["H", 0.5, 0.8333, 0.3412], ["H", 0.5, 0.3333, 0.3412], ["H", 0.6667, 0.6667, 0.3412], ["H", 0.8333, 0.0, 0.3412], ["H", 0.6667, 0.1667, 0.3412], ["H", 0.8333, 0.5, 0.3412], ["H", 0.0, 0.8333, 0.3412], ["H", 0.0, 0.3333, 0.3412], ["Si", 0.9982, 0.505, 0.9993], ["Si", 0.1697, 0.836, 0.9997], ["Si", 0.9999, 0.0019, 0.0007], ["Si", 0.1699, 0.3393, 0.0003], ["Si", 0.3344, 0.6692, 0.0001], ["Si", 0.3333, 0.1736, 0.9982], ["Si", 0.5004, 0.501, 0.9993], ["Si", 0.6673, 0.8358, 0.9989], ["Si", 0.5011, 0.0037, 0.0008], ["Si", 0.666, 0.3358, 0.0007], ["Si", 0.8309, 0.6674, 0.9996], ["Si", 0.8374, 0.1679, 0.9993], ["C", 0.1668, 0.6681, 0.0134], ["C", 0.3341, 0.0056, 0.013], ["C", 0.1669, 0.1698, 0.0136], ["C", 0.3362, 0.5045, 0.0139], ["C", 0.5005, 0.8362, 0.0136], ["C", 0.5, 0.3348, 0.0136], ["C", 0.6661, 0.6684, 0.0133], ["C", 0.8332, 0.0013, 0.014], ["C", 0.6696, 0.1694, 0.0127], ["C", 0.8323, 0.502, 0.0141], ["C", 0.0007, 0.8338, 0.0126], ["C", 0.0008, 0.338, 0.0126], ["Si", 0.1666, 0.6666, 0.0548], ["Si", 0.3333, 0.0013, 0.0546], ["Si", 0.1669, 0.1673, 0.0548], ["Si", 0.3341, 0.5011, 0.0549], ["Si", 0.5001, 0.8336, 0.0548], ["Si", 0.4998, 0.3335, 0.0548], ["Si", 0.6664, 0.6669, 0.0546], ["Si", 0.8331, 0.0001, 0.0549], ["Si", 0.6674, 0.167, 0.0547], ["Si", 0.8331, 0.5005, 0.055], ["Si", 0.0, 0.8331, 0.0546], ["Si", 0.0001, 0.3342, 0.0545], ["C", 0.1667, 0.5, 0.0686], ["C", 0.3333, 0.8333, 0.0686], ["C", 0.1667, 1.0, 0.0686], ["C", 0.3333, 0.3333, 0.0686], ["C", 0.5, 0.6667, 0.0686], ["C", 0.5, 0.1667, 0.0686], ["C", 0.6667, 0.5, 0.0686], ["C", 0.8333, 0.8333, 0.0686], ["C", 0.6667, 1.0, 0.0686], ["C", 0.8333, 0.3333, 0.0686], ["C", 0.0, 0.6667, 0.0686], ["C", 0.0, 0.1667, 0.0686], ["Si", 0.1667, 0.5, 0.1099], ["Si", 0.3333, 0.8333, 0.1099], ["Si", 0.1667, 1.0, 0.1099], ["Si", 0.3333, 0.3333, 0.1099], ["Si", 0.5, 0.6667, 0.1099], ["Si", 0.5, 0.1667, 0.1099], ["Si", 0.6667, 0.5, 0.1099], ["Si", 0.8333, 0.8333, 0.1099], ["Si", 0.6667, 1.0, 0.1099], ["Si", 0.8333, 0.3333, 0.1099], ["Si", 0.0, 0.6667, 0.1099], ["Si", 0.0, 0.1667, 0.1099], ["C", 0.1667, 0.6667, 0.1237], ["C", 0.3333, 0.0, 0.1237], ["C", 0.1667, 0.1667, 0.1237], ["C", 0.3333, 0.5, 0.1237], ["C", 0.5, 0.8333, 0.1237], ["C", 0.5, 0.3333, 0.1237], ["C", 0.6667, 0.6667, 0.1237], ["C", 0.8333, 0.0, 0.1237], ["C", 0.6667, 0.1667, 0.1237], ["C", 0.8333, 0.5, 0.1237], ["C", 0.0, 0.8333, 0.1237], ["C", 0.0, 0.3333, 0.1237], ["Si", 0.1667, 0.6667, 0.1649], ["Si", 0.3333, 0.0, 0.1649], ["Si", 0.1667, 0.1667, 0.1649], ["Si", 0.3333, 0.5, 0.1649], ["Si", 0.5, 0.8333, 0.1649], ["Si", 0.5, 0.3333, 0.1649], ["Si", 0.6667, 0.6667, 0.1649], ["Si", 0.8333, 0.0, 0.1649], ["Si", 0.6667, 0.1667, 0.1649], ["Si", 0.8333, 0.5, 0.1649], ["Si", 0.0, 0.8333, 0.1649], ["Si", 0.0, 0.3333, 0.1649], ["C", 1.0, 0.5, 0.1785], ["C", 0.1667, 0.8333, 0.1785], ["C", 0.0, 0.0, 0.1785], ["C", 0.1667, 0.3333, 0.1785], ["C", 0.3333, 0.6667, 0.1785], ["C", 0.3333, 0.1667, 0.1785], ["C", 0.5, 0.5, 0.1785], ["C", 0.6667, 0.8333, 0.1785], ["C", 0.5, 1.0, 0.1785], ["C", 0.6667, 0.3333, 0.1785], ["C", 0.8333, 0.6667, 0.1785], ["C", 0.8333, 0.1667, 0.1785], ["Si", 1.0, 0.5, 0.2198], ["Si", 0.1667, 0.8333, 0.2198], ["Si", 0.0, 0.0, 0.2198], ["Si", 0.1667, 0.3333, 0.2198], ["Si", 0.3333, 0.6667, 0.2198], ["Si", 0.3333, 0.1667, 0.2198], ["Si", 0.5, 0.5, 0.2198], ["Si", 0.6667, 0.8333, 0.2198], ["Si", 0.5, 1.0, 0.2198], ["Si", 0.6667, 0.3333, 0.2198], ["Si", 0.8333, 0.6667, 0.2198], ["Si", 0.8333, 0.1667, 0.2198], ["C", 0.1667, 0.6667, 0.2336], ["C", 0.3333, 0.0, 0.2336], ["C", 0.1667, 0.1667, 0.2336], ["C", 0.3333, 0.5, 0.2336], ["C", 0.5, 0.8333, 0.2336], ["C", 0.5, 0.3333, 0.2336], ["C", 0.6667, 0.6667, 0.2336], ["C", 0.8333, 0.0, 0.2336], ["C", 0.6667, 0.1667, 0.2336], ["C", 0.8333, 0.5, 0.2336], ["C", 0.0, 0.8333, 0.2336], ["C", 0.0, 0.3333, 0.2336], ["H", 0.1667, 0.6667, 0.257], ["H", 0.3333, 0.0, 0.257], ["H", 0.1667, 0.1667, 0.257], ["H", 0.3333, 0.5, 0.257], ["H", 0.5, 0.8333, 0.257], ["H", 0.5, 0.3333, 0.257], ["H", 0.6667, 0.6667, 0.257], ["H", 0.8333, 0.0, 0.257], ["H", 0.6667, 0.1667, 0.257], ["H", 0.8333, 0.5, 0.257], ["H", 0.0, 0.8333, 0.257], ["H", 0.0, 0.3333, 0.257], ["O", 0.6551, 0.735, 0.8728], ["O", 0.5158, 0.1629, 0.6855], ["Ta", 0.4295, 0.9469, 0.8805], ["Ta", 0.2043, 0.2254, 0.6622], ["O", 0.3433, 0.2354, 0.7994], ["Ta", 0.6324, 0.7407, 0.7559], ["O", 0.1882, 0.3543, 0.9651], ["O", 0.8817, 0.2508, 0.8506], ["O", 0.3397, 0.2604, 0.7425], ["O", 0.4166, 0.9954, 0.7929], ["O", 0.6281, 0.6885, 0.7188], ["Y", 0.0493, 0.8771, 0.7048], ["O", 0.2482, 0.1103, 0.6927], ["O", 0.819, 0.1544, 0.634], ["O", 0.5507, 0.1498, 0.8927], ["O", 0.8453, 0.3766, 0.9115], ["O", 0.6866, 0.842, 0.6354], ["O", 0.6205, 0.4567, 0.6845], ["O", 0.8143, 0.64, 0.6346], ["Ta", 0.4932, 0.3524, 0.7745], ["O", 0.1687, 0.7043, 0.7993], ["O", 0.7425, 0.3787, 0.8567], ["O", 0.1712, 0.2338, 0.8483], ["O", 0.4974, 0.4034, 0.8501], ["O", 0.851, 0.1627, 0.9635], ["Ta", 0.8475, 0.9973, 0.6622], ["O", 0.324, 0.6592, 0.6338], ["Ta", 0.3435, 0.7818, 0.7218], ["Ta", 0.7545, 0.9365, 0.8757], ["Y", 0.9624, 0.4454, 0.7215], ["O", 0.3355, 0.8115, 0.8498], ["O", 0.3334, 0.1971, 0.9628], ["O", 0.0769, 0.8443, 0.7509], ["Ta", 0.2721, 0.8872, 0.8177], ["O", 0.4325, 0.7152, 0.7549], ["O", 0.0181, 0.1558, 0.6796], ["O", 0.4854, 0.8501, 0.9104], ["Ta", 0.1914, 0.6682, 0.6614], ["Y", 0.8499, 0.3956, 0.8129], ["O", 0.1143, 0.5089, 0.6847], ["O", 0.8075, 0.3408, 0.6803], ["O", 0.9283, 0.6258, 0.6926], ["Y", 0.1677, 0.07, 0.7691], ["O", 0.0214, 0.1227, 0.7919], ["Ta", 0.3402, 0.2304, 0.8596], ["Ta", 0.3048, 0.329, 0.9355], ["O", 0.8316, 0.899, 0.9128], ["O", 0.6811, 0.329, 0.6337], ["Ta", 0.3532, 0.8465, 0.9424], ["O", 0.1708, 0.815, 0.6356], ["Ta", 0.9186, 0.1499, 0.7558], ["O", 0.8123, 0.1136, 0.903], ["O", 0.7391, 0.5594, 0.9101], ["O", 0.108, 0.9072, 0.8072], ["Y", 0.6137, 0.1204, 0.7629], ["Ta", 0.7486, 0.2398, 0.8816], ["Ta", 0.4453, 0.2727, 0.7051], ["O", 0.3377, 0.0491, 0.8516], ["Y", 0.7149, 0.5688, 0.8599], ["O", 0.1001, 0.2046, 0.9198], ["Ta", 0.8132, 0.488, 0.9406], ["O", 0.3358, 0.6841, 0.9636], ["O", 0.5792, 0.3061, 0.7379], ["O", 0.8021, 0.7358, 0.7722], ["O", 0.0043, 0.5309, 0.6356], ["O", 0.6682, 0.835, 0.9638], ["O", 0.8183, 0.6511, 0.9636], ["O", 0.3999, 0.7206, 0.6878], ["O", 0.0037, 0.0532, 0.7367], ["O", 0.3106, 0.1756, 0.6344], ["O", 0.5011, 0.5139, 0.6332], ["Ta", 0.658, 0.1562, 0.6621], ["O", 0.6714, 0.3446, 0.964], ["O", 0.6334, 0.3175, 0.7922], ["O", 0.6259, 0.0026, 0.862], ["O", 0.5185, 0.5398, 0.777], ["O", 0.337, 0.2345, 0.8993], ["O", 0.7155, 0.9459, 0.7589], ["O", 0.4928, 0.9997, 0.9643], ["O", 0.2772, 0.8948, 0.9083], ["O", 0.8491, 0.8531, 0.6831], ["O", 0.8064, 0.2087, 0.7333], ["O", 0.1927, 0.8367, 0.9642], ["O", 0.3544, 0.3787, 0.6846], ["Ta", 0.9223, 0.0781, 0.9354], ["Y", 0.5421, 0.6357, 0.6716], ["O", 0.1712, 0.6387, 0.7395], ["O", 0.3965, 0.4992, 0.9152], ["O", 0.7027, 0.0277, 0.6817], ["O", 0.8256, 0.1915, 0.792], ["Y", 0.2201, 0.5467, 0.7769], ["Ta", 0.7959, 0.5047, 0.6647], ["Ta", 0.9615, 0.7136, 0.7839], ["O", 0.5209, 0.0256, 0.6339], ["O", 0.4412, 0.9715, 0.7334], ["O", 0.1737, 0.3347, 0.633], ["O", 0.4935, 0.4922, 0.9637], ["Ta", 0.0074, 0.2107, 0.8269], ["O", 0.9195, 0.5318, 0.7692], ["O", 0.2186, 0.8098, 0.6925], ["O", 0.9937, 0.0052, 0.9651], ["Y", 0.6171, 0.6728, 0.9295], ["O", 0.0886, 0.4029, 0.8138], ["O", 0.9798, 0.5162, 0.9634], ["O", 0.0721, 0.3493, 0.7517], ["O", 0.0042, 0.0219, 0.6335], ["O", 0.8941, 0.0068, 0.8477], ["O", 0.8719, 0.6248, 0.8214]]}, "structure_after_r2scan": {"lattice_angstrom": [[9.228, 5.328, 0.0], [-9.228, 5.328, 0.0], [0.0, 0.0, 45.812]], "sites_fractional": [["Si", 0.9977, 0.502, 0.5982], ["Si", 0.1633, 0.8299, 0.6002], ["Si", 0.0008, 0.0014, 0.5969], ["Si", 0.1678, 0.3342, 0.5976], ["Si", 0.3297, 0.6651, 0.5985], ["Si", 0.3303, 0.1671, 0.5988], ["Si", 0.4989, 0.5022, 0.5993], ["Si", 0.6701, 0.8331, 0.5991], ["Si", 0.501, 0.0012, 0.5985], ["Si", 0.6669, 0.3302, 0.5974], ["Si", 0.8274, 0.6613, 0.5985], ["Si", 0.8324, 0.1643, 0.5977], ["C", 0.1649, 0.6663, 0.5844], ["C", 0.3314, 0.999, 0.5862], ["C", 0.1665, 0.1673, 0.5837], ["C", 0.3324, 0.5008, 0.5845], ["C", 0.5003, 0.8324, 0.5862], ["C", 0.4997, 0.3331, 0.5857], ["C", 0.6658, 0.6667, 0.5845], ["C", 0.8332, 0.9995, 0.584], ["C", 0.6666, 0.1652, 0.5838], ["C", 0.8313, 0.4983, 0.5841], ["C", 0.9973, 0.8308, 0.5858], ["C", 0.9992, 0.3342, 0.5856], ["Si", 0.1662, 0.6665, 0.5434], ["Si", 0.3327, 0.9996, 0.544], ["Si", 0.1669, 0.1669, 0.543], ["Si", 0.3332, 0.5003, 0.5434], ["Si", 0.5001, 0.8329, 0.5439], ["Si", 0.4999, 0.3333, 0.5438], ["Si", 0.6666, 0.6668, 0.5435], ["Si", 0.833, 0.9996, 0.5431], ["Si", 0.6666, 0.1663, 0.543], ["Si", 0.833, 0.4998, 0.5431], ["Si", 0.9994, 0.8324, 0.5438], ["Si", 0.9999, 0.3337, 0.5436], ["C", 0.1667, 0.5, 0.5296], ["C", 0.3333, 0.8333, 0.5296], ["C", 0.1667, 1.0, 0.5296], ["C", 0.3333, 0.3333, 0.5296], ["C", 0.5, 0.6667, 0.5296], ["C", 0.5, 0.1667, 0.5296], ["C", 0.6667, 0.5, 0.5296], ["C", 0.8333, 0.8333, 0.5296], ["C", 0.6667, 1.0, 0.5296], ["C", 0.8333, 0.3333, 0.5296], ["C", 0.0, 0.6667, 0.5296], ["C", 0.0, 0.1667, 0.5296], ["Si", 0.1667, 0.5, 0.4883], ["Si", 0.3333, 0.8333, 0.4883], ["Si", 0.1667, 1.0, 0.4883], ["Si", 0.3333, 0.3333, 0.4883], ["Si", 0.5, 0.6667, 0.4883], ["Si", 0.5, 0.1667, 0.4883], ["Si", 0.6667, 0.5, 0.4883], ["Si", 0.8333, 0.8333, 0.4883], ["Si", 0.6667, 1.0, 0.4883], ["Si", 0.8333, 0.3333, 0.4883], ["Si", 0.0, 0.6667, 0.4883], ["Si", 0.0, 0.1667, 0.4883], ["C", 0.1667, 0.6667, 0.4745], ["C", 0.3333, 0.0, 0.4745], ["C", 0.1667, 0.1667, 0.4745], ["C", 0.3333, 0.5, 0.4745], ["C", 0.5, 0.8333, 0.4745], ["C", 0.5, 0.3333, 0.4745], ["C", 0.6667, 0.6667, 0.4745], ["C", 0.8333, 0.0, 0.4745], ["C", 0.6667, 0.1667, 0.4745], ["C", 0.8333, 0.5, 0.4745], ["C", 0.0, 0.8333, 0.4745], ["C", 0.0, 0.3333, 0.4745], ["Si", 0.1667, 0.6667, 0.4333], ["Si", 0.3333, 0.0, 0.4333], ["Si", 0.1667, 0.1667, 0.4333], ["Si", 0.3333, 0.5, 0.4333], ["Si", 0.5, 0.8333, 0.4333], ["Si", 0.5, 0.3333, 0.4333], ["Si", 0.6667, 0.6667, 0.4333], ["Si", 0.8333, 0.0, 0.4333], ["Si", 0.6667, 0.1667, 0.4333], ["Si", 0.8333, 0.5, 0.4333], ["Si", 0.0, 0.8333, 0.4333], ["Si", 0.0, 0.3333, 0.4333], ["C", 1.0, 0.5, 0.4197], ["C", 0.1667, 0.8333, 0.4197], ["C", 0.0, 0.0, 0.4197], ["C", 0.1667, 0.3333, 0.4197], ["C", 0.3333, 0.6667, 0.4197], ["C", 0.3333, 0.1667, 0.4197], ["C", 0.5, 0.5, 0.4197], ["C", 0.6667, 0.8333, 0.4197], ["C", 0.5, 1.0, 0.4197], ["C", 0.6667, 0.3333, 0.4197], ["C", 0.8333, 0.6667, 0.4197], ["C", 0.8333, 0.1667, 0.4197], ["Si", 1.0, 0.5, 0.3783], ["Si", 0.1667, 0.8333, 0.3783], ["Si", 0.0, 0.0, 0.3783], ["Si", 0.1667, 0.3333, 0.3783], ["Si", 0.3333, 0.6667, 0.3783], ["Si", 0.3333, 0.1667, 0.3783], ["Si", 0.5, 0.5, 0.3783], ["Si", 0.6667, 0.8333, 0.3783], ["Si", 0.5, 1.0, 0.3783], ["Si", 0.6667, 0.3333, 0.3783], ["Si", 0.8333, 0.6667, 0.3783], ["Si", 0.8333, 0.1667, 0.3783], ["C", 0.1667, 0.6667, 0.3646], ["C", 0.3333, 0.0, 0.3646], ["C", 0.1667, 0.1667, 0.3646], ["C", 0.3333, 0.5, 0.3646], ["C", 0.5, 0.8333, 0.3646], ["C", 0.5, 0.3333, 0.3646], ["C", 0.6667, 0.6667, 0.3646], ["C", 0.8333, 0.0, 0.3646], ["C", 0.6667, 0.1667, 0.3646], ["C", 0.8333, 0.5, 0.3646], ["C", 0.0, 0.8333, 0.3646], ["C", 0.0, 0.3333, 0.3646], ["H", 0.1667, 0.6667, 0.3412], ["H", 0.3333, 0.0, 0.3412], ["H", 0.1667, 0.1667, 0.3412], ["H", 0.3333, 0.5, 0.3412], ["H", 0.5, 0.8333, 0.3412], ["H", 0.5, 0.3333, 0.3412], ["H", 0.6667, 0.6667, 0.3412], ["H", 0.8333, 0.0, 0.3412], ["H", 0.6667, 0.1667, 0.3412], ["H", 0.8333, 0.5, 0.3412], ["H", 0.0, 0.8333, 0.3412], ["H", 0.0, 0.3333, 0.3412], ["Si", 0.9982, 0.5023, 0.9994], ["Si", 0.1694, 0.8336, 0.9999], ["Si", 0.9999, 0.9993, 0.0008], ["Si", 0.1696, 0.3369, 0.0001], ["Si", 0.3339, 0.6666, 0.0004], ["Si", 0.3331, 0.171, 0.9985], ["Si", 0.4998, 0.4985, 0.9994], ["Si", 0.6677, 0.8334, 0.9987], ["Si", 0.5006, 0.0013, 0.0009], ["Si", 0.6656, 0.3332, 0.0007], ["Si", 0.8303, 0.6644, 0.9995], ["Si", 0.837, 0.1649, 0.9993], ["C", 0.1663, 0.6658, 0.0135], ["C", 0.3339, 0.0036, 0.0131], ["C", 0.1666, 0.1677, 0.0136], ["C", 0.3355, 0.502, 0.0138], ["C", 0.5008, 0.8342, 0.0135], ["C", 0.5, 0.3328, 0.0136], ["C", 0.6659, 0.6663, 0.0132], ["C", 0.8332, 0.999, 0.014], ["C", 0.6693, 0.1671, 0.0126], ["C", 0.8321, 0.4996, 0.0141], ["C", 0.0004, 0.8313, 0.0126], ["C", 0.0006, 0.3355, 0.0125], ["Si", 0.1664, 0.6661, 0.0548], ["Si", 0.3332, 0.001, 0.0546], ["Si", 0.1669, 0.1669, 0.0547], ["Si", 0.334, 0.5006, 0.0549], ["Si", 0.5003, 0.8332, 0.0548], ["Si", 0.4998, 0.3332, 0.0548], ["Si", 0.6664, 0.6664, 0.0545], ["Si", 0.833, 0.9997, 0.0549], ["Si", 0.6673, 0.1666, 0.0547], ["Si", 0.8329, 0.5, 0.055], ["Si", 0.9998, 0.8325, 0.0545], ["Si", 0.0001, 0.3337, 0.0544], ["C", 0.1667, 0.5, 0.0686], ["C", 0.3333, 0.8333, 0.0686], ["C", 0.1667, 1.0, 0.0686], ["C", 0.3333, 0.3333, 0.0686], ["C", 0.5, 0.6667, 0.0686], ["C", 0.5, 0.1667, 0.0686], ["C", 0.6667, 0.5, 0.0686], ["C", 0.8333, 0.8333, 0.0686], ["C", 0.6667, 1.0, 0.0686], ["C", 0.8333, 0.3333, 0.0686], ["C", 0.0, 0.6667, 0.0686], ["C", 0.0, 0.1667, 0.0686], ["Si", 0.1667, 0.5, 0.1099], ["Si", 0.3333, 0.8333, 0.1099], ["Si", 0.1667, 1.0, 0.1099], ["Si", 0.3333, 0.3333, 0.1099], ["Si", 0.5, 0.6667, 0.1099], ["Si", 0.5, 0.1667, 0.1099], ["Si", 0.6667, 0.5, 0.1099], ["Si", 0.8333, 0.8333, 0.1099], ["Si", 0.6667, 1.0, 0.1099], ["Si", 0.8333, 0.3333, 0.1099], ["Si", 0.0, 0.6667, 0.1099], ["Si", 0.0, 0.1667, 0.1099], ["C", 0.1667, 0.6667, 0.1237], ["C", 0.3333, 0.0, 0.1237], ["C", 0.1667, 0.1667, 0.1237], ["C", 0.3333, 0.5, 0.1237], ["C", 0.5, 0.8333, 0.1237], ["C", 0.5, 0.3333, 0.1237], ["C", 0.6667, 0.6667, 0.1237], ["C", 0.8333, 0.0, 0.1237], ["C", 0.6667, 0.1667, 0.1237], ["C", 0.8333, 0.5, 0.1237], ["C", 0.0, 0.8333, 0.1237], ["C", 0.0, 0.3333, 0.1237], ["Si", 0.1667, 0.6667, 0.1649], ["Si", 0.3333, 0.0, 0.1649], ["Si", 0.1667, 0.1667, 0.1649], ["Si", 0.3333, 0.5, 0.1649], ["Si", 0.5, 0.8333, 0.1649], ["Si", 0.5, 0.3333, 0.1649], ["Si", 0.6667, 0.6667, 0.1649], ["Si", 0.8333, 0.0, 0.1649], ["Si", 0.6667, 0.1667, 0.1649], ["Si", 0.8333, 0.5, 0.1649], ["Si", 0.0, 0.8333, 0.1649], ["Si", 0.0, 0.3333, 0.1649], ["C", 1.0, 0.5, 0.1785], ["C", 0.1667, 0.8333, 0.1785], ["C", 0.0, 0.0, 0.1785], ["C", 0.1667, 0.3333, 0.1785], ["C", 0.3333, 0.6667, 0.1785], ["C", 0.3333, 0.1667, 0.1785], ["C", 0.5, 0.5, 0.1785], ["C", 0.6667, 0.8333, 0.1785], ["C", 0.5, 1.0, 0.1785], ["C", 0.6667, 0.3333, 0.1785], ["C", 0.8333, 0.6667, 0.1785], ["C", 0.8333, 0.1667, 0.1785], ["Si", 1.0, 0.5, 0.2198], ["Si", 0.1667, 0.8333, 0.2198], ["Si", 0.0, 0.0, 0.2198], ["Si", 0.1667, 0.3333, 0.2198], ["Si", 0.3333, 0.6667, 0.2198], ["Si", 0.3333, 0.1667, 0.2198], ["Si", 0.5, 0.5, 0.2198], ["Si", 0.6667, 0.8333, 0.2198], ["Si", 0.5, 1.0, 0.2198], ["Si", 0.6667, 0.3333, 0.2198], ["Si", 0.8333, 0.6667, 0.2198], ["Si", 0.8333, 0.1667, 0.2198], ["C", 0.1667, 0.6667, 0.2336], ["C", 0.3333, 0.0, 0.2336], ["C", 0.1667, 0.1667, 0.2336], ["C", 0.3333, 0.5, 0.2336], ["C", 0.5, 0.8333, 0.2336], ["C", 0.5, 0.3333, 0.2336], ["C", 0.6667, 0.6667, 0.2336], ["C", 0.8333, 0.0, 0.2336], ["C", 0.6667, 0.1667, 0.2336], ["C", 0.8333, 0.5, 0.2336], ["C", 0.0, 0.8333, 0.2336], ["C", 0.0, 0.3333, 0.2336], ["H", 0.1667, 0.6667, 0.257], ["H", 0.3333, 0.0, 0.257], ["H", 0.1667, 0.1667, 0.257], ["H", 0.3333, 0.5, 0.257], ["H", 0.5, 0.8333, 0.257], ["H", 0.5, 0.3333, 0.257], ["H", 0.6667, 0.6667, 0.257], ["H", 0.8333, 0.0, 0.257], ["H", 0.6667, 0.1667, 0.257], ["H", 0.8333, 0.5, 0.257], ["H", 0.0, 0.8333, 0.257], ["H", 0.0, 0.3333, 0.257], ["O", 0.6563, 0.7224, 0.8727], ["O", 0.5248, 0.1556, 0.686], ["Ta", 0.4325, 0.9346, 0.8808], ["Ta", 0.2185, 0.2305, 0.6626], ["O", 0.3616, 0.21, 0.7984], ["Ta", 0.6469, 0.722, 0.7574], ["O", 0.1871, 0.3498, 0.9649], ["O", 0.889, 0.2389, 0.8509], ["O", 0.354, 0.2514, 0.7429], ["O", 0.4398, 0.969, 0.7956], ["O", 0.6539, 0.666, 0.7214], ["Y", 0.0641, 0.8736, 0.7034], ["O", 0.2596, 0.1066, 0.6926], ["O", 0.8236, 0.1496, 0.6338], ["O", 0.5536, 0.141, 0.8913], ["O", 0.8431, 0.3652, 0.9119], ["O", 0.6945, 0.8409, 0.6352], ["O", 0.6398, 0.4516, 0.6847], ["O", 0.8063, 0.6303, 0.6344], ["Ta", 0.5125, 0.3354, 0.7746], ["O", 0.1796, 0.6863, 0.799], ["O", 0.7514, 0.3699, 0.8561], ["O", 0.1751, 0.2129, 0.8465], ["O", 0.5003, 0.3862, 0.8505], ["O", 0.8495, 0.1562, 0.9634], ["Ta", 0.8576, 0.9948, 0.6616], ["O", 0.311, 0.6622, 0.6345], ["Ta", 0.3624, 0.7662, 0.7212], ["Ta", 0.7569, 0.9238, 0.8753], ["Y", 0.9791, 0.4258, 0.7218], ["O", 0.3356, 0.7905, 0.8515], ["O", 0.3328, 0.1913, 0.9629], ["O", 0.0897, 0.8269, 0.749], ["Ta", 0.2846, 0.8678, 0.8183], ["O", 0.4497, 0.6969, 0.7564], ["O", 0.0289, 0.1501, 0.6799], ["O", 0.4867, 0.8412, 0.9114], ["Ta", 0.168, 0.6564, 0.6606], ["Y", 0.865, 0.3855, 0.8132], ["O", 0.1316, 0.503, 0.6839], ["O", 0.8176, 0.3323, 0.6801], ["O", 0.964, 0.6311, 0.6858], ["Y", 0.1842, 0.0529, 0.7685], ["O", 0.04, 0.1078, 0.791], ["Ta", 0.3419, 0.2127, 0.8598], ["Ta", 0.3011, 0.3191, 0.9357], ["O", 0.8324, 0.888, 0.9126], ["O", 0.6853, 0.3229, 0.6336], ["Ta", 0.3525, 0.8414, 0.9431], ["O", 0.1554, 0.8111, 0.6355], ["Ta", 0.933, 0.1288, 0.7557], ["O", 0.8105, 0.1, 0.9026], ["O", 0.74, 0.5506, 0.9097], ["O", 0.1237, 0.8911, 0.8058], ["Y", 0.6277, 0.0965, 0.7641], ["Ta", 0.7529, 0.2302, 0.8815], ["Ta", 0.4563, 0.2668, 0.7054], ["O", 0.341, 0.0312, 0.8515], ["Y", 0.7185, 0.5562, 0.8594], ["O", 0.0956, 0.195, 0.9204], ["Ta", 0.8143, 0.4814, 0.9408], ["O", 0.3354, 0.6788, 0.9639], ["O", 0.5925, 0.2935, 0.7378], ["O", 0.8224, 0.7277, 0.7737], ["O", 0.9912, 0.517, 0.6346], ["O", 0.6718, 0.8323, 0.9634], ["O", 0.8158, 0.6438, 0.9634], ["O", 0.4553, 0.7205, 0.6931], ["O", 0.0182, 0.0352, 0.7355], ["O", 0.3141, 0.1727, 0.6346], ["O", 0.4979, 0.5139, 0.6339], ["Ta", 0.6639, 0.1475, 0.6619], ["O", 0.6713, 0.3393, 0.9639], ["O", 0.6502, 0.2938, 0.7918], ["O", 0.6268, 0.9885, 0.8616], ["O", 0.5425, 0.5239, 0.7793], ["O", 0.3309, 0.2186, 0.8994], ["O", 0.7328, 0.9308, 0.7596], ["O", 0.4925, 0.9962, 0.9643], ["O", 0.2798, 0.8868, 0.9082], ["O", 0.8527, 0.844, 0.6822], ["O", 0.8206, 0.1932, 0.7346], ["O", 0.1925, 0.8331, 0.9643], ["O", 0.3709, 0.3759, 0.6855], ["Ta", 0.9178, 0.0665, 0.9359], ["Y", 0.5866, 0.6429, 0.6721], ["O", 0.1888, 0.6157, 0.7384], ["O", 0.3967, 0.487, 0.9148], ["O", 0.7115, 0.0226, 0.6816], ["O", 0.8448, 0.1709, 0.7938], ["Y", 0.2341, 0.5304, 0.7768], ["Ta", 0.8073, 0.4944, 0.6627], ["Ta", 0.9787, 0.6995, 0.7834], ["O", 0.5228, 0.0206, 0.6341], ["O", 0.4556, 0.9534, 0.7349], ["O", 0.1754, 0.3302, 0.6335], ["O", 0.4923, 0.4878, 0.9638], ["Ta", 0.0072, 0.1921, 0.8256], ["O", 0.9345, 0.5163, 0.7683], ["O", 0.243, 0.8016, 0.6919], ["O", 0.9941, 0.9976, 0.9652], ["Y", 0.6176, 0.6639, 0.9297], ["O", 0.0977, 0.3872, 0.8136], ["O", 0.9805, 0.5116, 0.9634], ["O", 0.0851, 0.3297, 0.7515], ["O", 0.0043, 0.0157, 0.6327], ["O", 0.8941, 0.9896, 0.8467], ["O", 0.8864, 0.6101, 0.8209]]}, "definitions": "The barrier for holes is the channel's valence edge less the insulator's, and that for electrons is the insulator's conduction edge less the channel's. By our own rule, the glass's valence edge passes over one filled level for every 20 anions, which in oxides usually puts it 0.2 to 0.7 eV under the highest, and with nitrogen can put it further. Its conduction edge passes over up to as many empty levels that are spread over fewer than ten atoms.", "run_times": ["r²SCAN and HSE06 on the channel's crystal (8 atoms): 8 s on 16 vCPUs (Intel Xeon).", "melt, quench and vibrations of the glass with PET-MAD, 6 runs (96 atoms): 1,650 to 1,811 s each on 4 vCPUs (AMD EPYC).", "r²SCAN relaxation of the glass in the DFT code, 6 runs (96 atoms): 253 to 549 s each on 16 vCPUs (AMD EPYC, Intel Xeon).", "levels of the glass in the DFT code, once with HSE06 and twice with dielectric-dependent PBE0, 6 runs (96 atoms): 205 to 773 s each on 16 vCPUs (AMD EPYC, Intel Xeon).", "melt and quench of the insulator on the channel with PET-MAD, 10 runs (276 atoms): 785 to 1,964 s each on 16 vCPUs (AMD EPYC, Intel Xeon).", "r²SCAN relaxation of the stack in the DFT code, 10 runs (372 atoms): 167 to 410 s each on 16 vCPUs (AMD EPYC, Intel Xeon)."]}